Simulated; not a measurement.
{"molecule": "Ru(allyl)(CO)", "what": "How (allyl)(carbonyl)ruthenium ionises, takes up an electron and breaks into ions, in the gas", "formula": "C4H5ORu", "ligands": {"allyl": "allyl", "CO": "carbonyl"}, "about": "Each species is calculated as one molecule in vacuum, in its lowest form found. Molecules are chosen to fill series, and some have never been made.", "series": ["The ions of M(allyl)(CO), in the gas", "The ions of Ru(CO)X, in the gas", "The ions of Ru(allyl)ₙ(CO), in the gas", "The ions of Ru(allyl)(CO)ₙ, in the gas", "Ions by the loss of allyl from M(allyl)(CO), in the gas", "Ions by the loss of X from Ru(CO)X, in the gas", "Ions by the loss of allyl from Ru(allyl)(CO)ₙ, in the gas", "Ions by the loss of CO from M(allyl)(CO), in the gas", "Ions by the loss of CO from Ru(CO)X, in the gas", "Ions by the loss of CO from Ru(allyl)ₙ(CO), in the gas", "Ions by the loss of CO from Ru(allyl)(CO)ₙ, in the gas"], "method": {"program": "PySCF 2.15.1, with density fitting. Our own code converges most of its orbitals, by direct minimisation, moves the atoms, and does some of its sums in a faster order.", "structures": "Relaxed in ωB97X-D3(BJ) and def2-TZVP (def2-SVP on C and H past 12 atoms), with core potentials beyond Kr, and with diffuse s and p functions for an anion. Differences of its forces gave the harmonic vibrations. Hirshfeld's charges and spins rest on spherical, spin-restricted Hartree–Fock atoms in their ground configurations, with fractional fillings.", "search": "A neutral's shapes, conformers and spins were searched with the learned potential OrbMol-v2, and then with DFT. Each ion was relaxed in its likely spins, first in def2-SVP, from the neutral's structure, from forms that the potential proposed and, with up to 8 atoms, from stretched and bent ones. It's the lowest form that any start reached, even if its bonds changed. Other isomers weren't searched for, and may lie lower.", "energies": "Differences of single points on those structures, with all electrons and scalar relativity (X2C), in x2c-TZVPPall with diffuse s, p and d functions (on H, x2c-TZVPall with a diffuse s). Each electronic state is the lowest found in ωB97X-D3(BJ), and the other methods start from it. Open shells are unrestricted, and so is a singlet where that was found to lower it. The main method is ωB97M-V, whose VV10 term is added after convergence, and B2GP-PLYP is a double hybrid. Each species has the spin that is lowest in ωB97M-V, unless all three other functionals put another lower. PBE0, and r²SCAN more so, tend to spread a hole or an extra electron too widely, which makes such ions too stable. An anion counts only if it holds its electron, in ωB97M-V and at its own structure, since the energy of one that doesn't depends on the basis.", "CCSD(T)": "On BHandHLYP's determinant of the same state, in x2c-QZVPPall with diffuse s to f functions (on H, x2c-TZVPPall with diffuse s and p). The empty orbitals are cut to the natural ones with fillings over about 10⁻⁴, and MP2 adds the rest. The valence is correlated, with the outer core of groups 1 to 12 and the filled d shell of groups 13 and 14. It isn't extrapolated to a complete basis.", "shared_terms": "Every method's value includes the same spin–orbit shift, from two-component X2C with Boettger's screening, in a split-valence basis, with 30% exact and 70% non-collinear Slater exchange, whose spin part is scaled where a transition metal's spin would otherwise change. In tests that scaling itself lowered a state by up to 0.14 eV (2% of an ionisation energy), and which states had it isn't recorded. The shift can also miss much of a degenerate level's lowering, which matters most in small radicals of heavy metals. Adiabatic values and thresholds are for 0 K, with the same unscaled zero-point energies. Vertical ones have none. An affinity is positive where the anion lies below the neutral.", "neutrals_whose_search_was_refined_in_PBE0-D3(BJ)_in_dft": ["Ru(allyl)(CO)", "allyl", "Ru(allyl)", "CO"]}, "checks_against_measurements": ["On 24 measured vertical ionisation energies of transition metals' compounds (d⁰ and d¹⁰ halides and oxides, metallocenes and two carbonyls), ωB97M-V is off by a mean of 0.22 eV (2.3%), which passes the limit of 5% that was set beforehand, as do its trends. It had no case like this one, so this counts as unchecked.", "On 23 measured adiabatic ionisation energies of transition metals' compounds (small oxides, carbonyls, Cp compounds and three monofluorides), ωB97M-V is off by a mean of 0.22 eV (2.9%), which passes the limit of 5% that was set beforehand, as do its trends. It had no case like this one, so this counts as unchecked.", "On 36 measured adiabatic electron affinities of transition metals' compounds (mostly oxides and carbonyls, with only two halides), ωB97M-V is off by a mean of 0.20 eV (9.8%), which passes the limit of 12% that was set beforehand, as do its trends. It had no case like this one, so this counts as unchecked.", "On 14 measured vertical detachment energies (two thirds of them of metal halides' closed-shell anions), ωB97M-V is off by a mean of 0.13 eV (2.7%), but that is too few to judge. It gave no value for 1 more. Its mean signed error is -2.0%, and its largest is 0.22 eV. Its differences between related molecules are 17% off, and 5 of the 5 that are clearly not zero have the right sign. The other methods' mean errors are PBE0-D3(BJ) 11.1% on 14, r²SCAN-D4 15.0% on 14, B2GP-PLYP-D3(BJ) 5.4% on 14, CCSD(T) 1.2% on 14.", "On 16 measured thresholds of dissociative ionisation (of halomethanes, three hydrides and three carbonyls), ωB97M-V is off by a mean of 0.25 eV (2.1%), which passes the limit of 3% that was set beforehand, as do its trends. It had no case like this one, so this counts as unchecked.", "Vertical affinities and the other thresholds have no check of their own."], "check_of_the_search": "120 of these molecules, of up to 25 atoms, were drawn at random and calculated again from other starts, with twice the search. Of 63 main-group ones, 59 kept their ionisation energies and adiabatic affinity within 0.05 eV (about 0.5% of an ionisation energy), and in 1 a value changed by over 0.2 eV or only one search found the ion. Of 57 with a transition metal, 54 kept their ionisation energies and adiabatic affinity within 0.05 eV (about 0.5% of an ionisation energy), and in none a value changed by over 0.2 eV or only one search found the ion.", "check_in_a_second_code": "Psi4 1.11 repeated ωB97M-V's single points for 56 small molecules drawn at random, from its own first guess and with no search for the electronic state. Of 99 adiabatic ionisation energies and affinities, 88 agree within 0.02 eV (about 0.2% of an ionisation energy, or 1% of an affinity), and 9 differ by over 0.1 eV. In 8 of those Psi4's total energies are the higher, as they would be if it stopped in a higher state. The median difference is 0.3 meV. ", "doubts": ["Some of these results are doubtful; see the notes after them."], "ionisation": {"vertical_ionisation_energy": {"eV": {"ωB97M-V": 7.55, "PBE0-D3(BJ)": 7.58, "r²SCAN-D4": 7.68, "B2GP-PLYP-D3(BJ)": 7.76, "CCSD(T)": 7.64}, "agreement": "They agree on its sign, and span 0.21 eV (3% of ωB97M-V's).", "of_which_eV": {"spin–orbit": -0.01}}, "adiabatic_ionisation_energy": {"eV": {"ωB97M-V": 6.96, "PBE0-D3(BJ)": 7.02, "r²SCAN-D4": 7.01, "B2GP-PLYP-D3(BJ)": 6.96, "CCSD(T)": 6.92}, "agreement": "They agree on its sign, and span 0.10 eV (1% of ωB97M-V's).", "of_which_eV": {"zero-point": 0.05, "spin–orbit": 0.01}}, "the_ion's_relaxation_from_the_neutral's_structure_in_ωB97M-V_eV": -0.65, "the_orbital_that_is_emptied_in_ωB97M-V": {"percent_on": {"Ru 4d": 92}, "rms_radius_Å": 1.2, "without_that_electron_it_is_a": "triplet"}}, "attachment": {"vertical_electron_affinity": {"eV": {"ωB97M-V": 0.7, "PBE0-D3(BJ)": 0.77, "r²SCAN-D4": 0.91, "B2GP-PLYP-D3(BJ)": 0.73, "CCSD(T)": 0.93}, "agreement": "They agree on its sign, and span 0.23 eV (33% of ωB97M-V's).", "of_which_eV": {"spin–orbit": 0.0}}, "adiabatic_electron_affinity": {"eV": {"ωB97M-V": 0.83, "PBE0-D3(BJ)": 0.94, "r²SCAN-D4": 1.08, "B2GP-PLYP-D3(BJ)": 1.42, "CCSD(T)": 1.27}, "agreement": "They agree on its sign, and span 0.59 eV (71% of ωB97M-V's).", "of_which_eV": {"zero-point": 0.05, "spin–orbit": -0.01}}, "anion's_vertical_detachment_energy": {"eV": {"ωB97M-V": 1.07, "PBE0-D3(BJ)": 1.11, "r²SCAN-D4": 1.2, "B2GP-PLYP-D3(BJ)": 1.56, "CCSD(T)": 1.41}, "agreement": "They agree on its sign, and span 0.49 eV (46% of ωB97M-V's).", "of_which_eV": {"spin–orbit": -0.01}}, "the_ion's_relaxation_from_the_neutral's_structure_in_ωB97M-V_eV": -0.09, "the_extra_electron's_orbital_in_the_relaxed_anion_in_ωB97M-V": {"percent_on": {"Ru 4d": 83, "Ru 5s": 12}, "rms_radius_Å": 1.4, "without_that_electron_it_is_a": "doublet"}}, "breaking": {"a_threshold_is": "The least energy that an electron has to bring, for two parts at rest in their lowest forms. An ion can appear later than that, since no barrier or rate of breaking is calculated, and attachment happens only at the molecule's resonances, which aren't calculated either. A negative threshold means that the step gives out energy. To break a bond into neutrals or an ion pair, an electron usually has to excite the molecule first, which can take several eV more than the energy given. Only the breaks that are listed were calculated, and another, such as one within a ligand or the loss of H2 or HX, may need less.", "breaks": [{"parts": [{"species": "Ru(CO)", "name": "carbonylruthenium", "spins": {"Ru(CO)": "triplet", "Ru(CO)⁺": "quartet", "Ru(CO)⁻": "doublet"}, "in_ωB97M-V_eV": {"adiabatic ionisation energy": 7.4, "adiabatic electron affinity": 0.92}}, {"species": "allyl", "name": "allyl radical", "spins": {"allyl": "doublet", "allyl⁺": "singlet", "allyl⁻": "singlet"}, "in_ωB97M-V_eV": {"adiabatic ionisation energy": 8.01, "adiabatic electron affinity": 0.49}}], "thresholds": [{"bond dissociation energy at 0 K": "Ru(allyl)(CO) → Ru(CO) + allyl", "eV": {"ωB97M-V": 2.85, "PBE0-D3(BJ)": 2.81, "r²SCAN-D4": 2.78, "B2GP-PLYP-D3(BJ)": 3.02, "CCSD(T)": 3.01}, "agreement": "They agree on its sign, and span 0.24 eV (8% of ωB97M-V's).", "of_which_eV": {"zero-point": -0.13, "spin–orbit": -0.02}}, {"dissociative ionisation": "e⁻ + Ru(allyl)(CO) → Ru(CO)⁺ + allyl + 2 e⁻", "eV": {"ωB97M-V": 10.24, "PBE0-D3(BJ)": 10.4, "r²SCAN-D4": 10.58, "B2GP-PLYP-D3(BJ)": 10.7, "CCSD(T)": 10.54}, "agreement": "They agree on its sign, and span 0.46 eV (4% of ωB97M-V's).", "of_which_eV": {"zero-point": -0.14, "spin–orbit": 0.0}, "dissociation_energy_of_Ru(allyl)(CO)⁺_into_these_in_ωB97M-V_eV": 3.28}, {"dissociative ionisation": "e⁻ + Ru(allyl)(CO) → Ru(CO) + allyl⁺ + 2 e⁻", "eV": {"ωB97M-V": 10.86, "PBE0-D3(BJ)": 11.0, "r²SCAN-D4": 11.09, "B2GP-PLYP-D3(BJ)": 10.99, "CCSD(T)": 11.1}, "agreement": "They agree on its sign, and span 0.24 eV (2% of ωB97M-V's).", "of_which_eV": {"zero-point": -0.07, "spin–orbit": -0.02}, "dissociation_energy_of_Ru(allyl)(CO)⁺_into_these_in_ωB97M-V_eV": 3.89}, {"dissociative attachment": "e⁻ + Ru(allyl)(CO) → Ru(CO)⁻ + allyl", "eV": {"ωB97M-V": 1.93, "PBE0-D3(BJ)": 1.78, "r²SCAN-D4": 1.58, "B2GP-PLYP-D3(BJ)": 1.94, "CCSD(T)": 1.68}, "agreement": "They agree on its sign, and span 0.36 eV (19% of ωB97M-V's).", "of_which_eV": {"zero-point": -0.14, "spin–orbit": -0.03}, "dissociation_energy_of_Ru(allyl)(CO)⁻_into_these_in_ωB97M-V_eV": 2.76}, {"dissociative attachment": "e⁻ + Ru(allyl)(CO) → Ru(CO) + allyl⁻", "eV": {"ωB97M-V": 2.36, "PBE0-D3(BJ)": 2.41, "r²SCAN-D4": 2.45, "B2GP-PLYP-D3(BJ)": 2.55, "CCSD(T)": 2.54}, "agreement": "They agree on its sign, and span 0.19 eV (8% of ωB97M-V's).", "of_which_eV": {"zero-point": -0.21, "spin–orbit": -0.02}, "dissociation_energy_of_Ru(allyl)(CO)⁻_into_these_in_ωB97M-V_eV": 3.19}, {"ion pair": "e⁻ + Ru(allyl)(CO) → Ru(CO)⁺ + allyl⁻ + e⁻", "eV": {"ωB97M-V": 9.76, "PBE0-D3(BJ)": 10.0, "r²SCAN-D4": 10.24, "B2GP-PLYP-D3(BJ)": 10.23, "CCSD(T)": 10.07}, "agreement": "They agree on its sign, and span 0.48 eV (5% of ωB97M-V's).", "of_which_eV": {"zero-point": -0.21, "spin–orbit": 0.0}}]}, {"parts": [{"species": "Ru(allyl)", "name": "(allyl)ruthenium", "spins": {"Ru(allyl)": "doublet", "Ru(allyl)⁺": "triplet", "Ru(allyl)⁻": "singlet"}, "in_ωB97M-V_eV": {"adiabatic ionisation energy": 6.49, "adiabatic electron affinity": 0.3}}, {"species": "CO", "name": "carbon monoxide", "spins": {"CO": "singlet", "CO⁺": "doublet"}, "in_ωB97M-V_eV": {"adiabatic ionisation energy": 14.21}, "notes": ["No form of CO⁻ was found that holds its electron and lies less than 1 eV above CO, in ωB97X-D3(BJ) and without zero-point energy."]}], "thresholds": [{"bond dissociation energy at 0 K": "Ru(allyl)(CO) → Ru(allyl) + CO", "eV": {"ωB97M-V": 1.97, "PBE0-D3(BJ)": 2.33, "r²SCAN-D4": 2.55, "B2GP-PLYP-D3(BJ)": 2.31, "CCSD(T)": 2.11}, "agreement": "They agree on its sign, and span 0.58 eV (29% of ωB97M-V's).", "of_which_eV": {"zero-point": -0.11, "spin–orbit": -0.01}}, {"dissociative ionisation": "e⁻ + Ru(allyl)(CO) → Ru(allyl)⁺ + CO + 2 e⁻", "eV": {"ωB97M-V": 8.47, "PBE0-D3(BJ)": 8.82, "r²SCAN-D4": 9.07, "B2GP-PLYP-D3(BJ)": 8.94, "CCSD(T)": 8.71}, "agreement": "They agree on its sign, and span 0.60 eV (7% of ωB97M-V's).", "of_which_eV": {"zero-point": -0.08, "spin–orbit": 0.0}, "dissociation_energy_of_Ru(allyl)(CO)⁺_into_these_in_ωB97M-V_eV": 1.5}, {"dissociative ionisation": "e⁻ + Ru(allyl)(CO) → Ru(allyl) + CO⁺ + 2 e⁻", "eV": {"ωB97M-V": 16.19, "PBE0-D3(BJ)": 16.31, "r²SCAN-D4": 16.38, "B2GP-PLYP-D3(BJ)": 16.34, "CCSD(T)": 16.11}, "agreement": "They agree on its sign, and span 0.27 eV (2% of ωB97M-V's).", "of_which_eV": {"zero-point": -0.1, "spin–orbit": -0.01}, "dissociation_energy_of_Ru(allyl)(CO)⁺_into_these_in_ωB97M-V_eV": 9.22}, {"dissociative attachment": "e⁻ + Ru(allyl)(CO) → Ru(allyl)⁻ + CO", "eV": {"ωB97M-V": 1.69, "PBE0-D3(BJ)": 1.95, "r²SCAN-D4": 2.06, "B2GP-PLYP-D3(BJ)": 1.97, "CCSD(T)": 1.64}, "agreement": "They agree on its sign, and span 0.42 eV (25% of ωB97M-V's).", "of_which_eV": {"zero-point": -0.13}, "dissociation_energy_of_Ru(allyl)(CO)⁻_into_these_in_ωB97M-V_eV": 2.53}, {"ion pair": "e⁻ + Ru(allyl)(CO) → Ru(allyl)⁻ + CO⁺ + e⁻", "eV": {"ωB97M-V": 15.9, "PBE0-D3(BJ)": 15.93, "r²SCAN-D4": 15.89, "B2GP-PLYP-D3(BJ)": 16.0, "CCSD(T)": 15.64}, "agreement": "They agree on its sign, and span 0.36 eV (2% of ωB97M-V's).", "of_which_eV": {"zero-point": -0.13}}]}], "notes": ["In ωB97M-V the lowest dissociative ionisation here is e⁻ + Ru(allyl)(CO) → Ru(allyl)⁺ + CO + 2 e⁻, at 8.47 eV. It's the lowest in the other methods too.", "In ωB97M-V the lowest dissociative attachment here is e⁻ + Ru(allyl)(CO) → Ru(allyl)⁻ + CO, at 1.69 eV. Another is lower in PBE0-D3(BJ), r²SCAN-D4 and B2GP-PLYP-D3(BJ)."]}, "structures": [{"species": "Ru(allyl)(CO)", "spin": "doublet", "⟨S²⟩_in_ωB97M-V": 0.76, "in_ωB97X-D3(BJ)": {"parts": [{"part": "Ru", "count": 1, "Hirshfeld_charge_e": 0.34, "Hirshfeld_spin": 1.0}, {"part": "allyl", "count": 1, "distances_Å": {"Ru–C": [2.085, 2.123, 2.229]}, "Hirshfeld_charge_e": -0.17, "Hirshfeld_spin": 0.01}, {"part": "CO", "count": 1, "distances_Å": {"Ru–C": 1.878}, "Hirshfeld_charge_e": -0.17, "Hirshfeld_spin": -0.01}], "angles_degrees": {"C–Ru–allyl": [129]}, "zero_point_energy_eV": 2.151, "atoms_Å": "Ru 0.000 0.000 0.000; C 0.469 2.147 -0.372; C 1.607 1.386 -0.074; C 1.889 0.223 -0.854; H 0.174 2.949 0.296; H 0.151 2.258 -1.408; H 2.119 1.528 0.874; H 2.711 -0.417 -0.554; H 1.728 0.269 -1.932; C 0.129 -1.870 0.107; O 0.343 -2.998 0.142"}}, {"species": "Ru(allyl)(CO)⁺", "spin": "singlet", "spins_relaxed": ["singlet", "triplet", "quintet"], "electronic_energies_of_other_low_spins_over_this_one_eV": {"triplet": {"ωB97M-V": 0.23, "PBE0-D3(BJ)": 0.29, "r²SCAN-D4": 0.41, "B2GP-PLYP-D3(BJ)": 0.52}}, "starts_relaxed": {"by the learned potential": 60, "by DFT": 6}, "in_ωB97X-D3(BJ)": {"parts": [{"part": "Ru", "count": 1, "Hirshfeld_charge_e": 0.65}, {"part": "allyl", "count": 1, "distances_Å": {"Ru–C": [2.085, 2.085, 2.117]}, "Hirshfeld_charge_e": 0.26}, {"part": "CO", "count": 1, "distances_Å": {"Ru–C": 1.828}, "Hirshfeld_charge_e": 0.09}], "angles_degrees": {"C–Ru–allyl": [96]}, "zero_point_energy_eV": 2.2, "atoms_Å": "Ru 0.000 0.000 0.000; C 0.439 1.854 0.847; C 1.612 1.058 0.873; C 2.008 0.445 -0.343; H -0.017 2.172 1.777; H 0.265 2.520 -0.003; H 2.007 0.700 1.818; H 2.766 -0.329 -0.335; H 1.941 1.015 -1.274; C 0.138 -1.081 1.467; O 0.262 -1.723 2.392"}}, {"species": "Ru(allyl)(CO)⁻", "spin": "singlet", "spins_relaxed": ["singlet", "triplet", "quintet"], "electronic_energies_of_other_low_spins_over_this_one_eV": {"triplet": {"ωB97M-V": 0.1, "PBE0-D3(BJ)": 0.1, "r²SCAN-D4": 0.1, "B2GP-PLYP-D3(BJ)": 0.5}}, "starts_relaxed": {"by the learned potential": 44, "by DFT": 7}, "in_ωB97X-D3(BJ)": {"parts": [{"part": "Ru", "count": 1, "Hirshfeld_charge_e": 0.04}, {"part": "allyl", "count": 1, "distances_Å": {"Ru–C": [2.048, 2.068, 2.207]}, "Hirshfeld_charge_e": -0.59}, {"part": "CO", "count": 1, "distances_Å": {"Ru–C": 1.814}, "Hirshfeld_charge_e": -0.44}], "angles_degrees": {"C–Ru–allyl": [123]}, "zero_point_energy_eV": 2.103, "atoms_Å": "Ru 0.000 0.000 0.000; C 0.595 2.125 -0.011; C 1.612 1.200 0.395; C 1.984 0.188 -0.552; H 0.253 2.863 0.713; H 0.599 2.482 -1.044; H 2.016 1.209 1.405; H 2.702 -0.565 -0.233; H 2.072 0.448 -1.611; C 0.214 -1.759 0.391; O 0.508 -2.851 0.726"}}], "notes_on_the_results": {"doubts": ["ωB97M-V is 0.44 eV from CCSD(T) for the adiabatic electron affinity, so the main value is unsure.", "CCSD(T) is unsure, since its triples move it by 0.76 eV for e⁻ + Ru(allyl)(CO) → Ru(CO)⁺ + allyl + 2 e⁻ (and over 0.6 eV for 1 more threshold).", "The triplet of Ru(allyl)(CO)⁻ lies too close to its singlet to be sure of its spin.", "In the reference determinant of CCSD(T), Ru(CO)⁻ is a mixture of spins (⟨S²⟩ is 1.14, against 0.75 for a pure doublet), which makes CCSD(T) and B2GP-PLYP-D3(BJ) less sure.", "The triplet of Ru(allyl)⁻ lies too close to its singlet to be sure of its spin.", "In ωB97M-V, Ru(allyl)⁻ is a mixture of spins (⟨S²⟩ is 0.88, against 0.00 for a pure singlet), and no energy is corrected for that.", "The run of Ru(allyl)⁻ with spin–orbit coupling didn't converge in its own spin, so its values lack that shift.", "In ωB97M-V, Ru(allyl)(CO)⁻ at the neutral's structure is a mixture of spins (⟨S²⟩ is 0.18, against 0.00 for a pure singlet), and no energy is corrected for that.", "In B2GP-PLYP-D3(BJ), Ru(allyl)(CO)⁻ at the neutral's structure slid away from the electronic state that it started in."]}, "run_times": ["ωB97X-D3(BJ) relaxations of a neutral species, with its vibrations, and its single points in four functionals and with spin–orbit coupling, and its ions at that structure, its Hartree–Fock orbitals and its dipole in small fields, in PySCF (11 atoms): 1,178 s on 8 vCPUs (AMD EPYC).", "CCSD(T) in a quadruple-zeta basis, in PySCF, 12 runs (9 to 11 atoms): 301 to 2,941 s each on 16 vCPUs (AMD EPYC, Intel Xeon).", "search over the ions' shapes, conformers and spins, with the learned potential OrbMol-v2, 4 runs (3 to 11 atoms): 22 to 87 s each on 4 vCPUs (AMD EPYC, Intel Xeon).", "ωB97X-D3(BJ) relaxations of a cation, with its vibrations, and its single points in four functionals and with spin–orbit coupling, in PySCF (11 atoms): 1,144 s on 8 vCPUs (AMD EPYC).", "ωB97X-D3(BJ) relaxations of an anion, with its vibrations, and its single points in four functionals and with spin–orbit coupling, in PySCF (11 atoms): 1,727 s on 8 vCPUs (AMD EPYC).", "search over shapes, conformers and spins, with the learned potential OrbMol-v2 (3 atoms): 12 s on 4 vCPUs (AMD EPYC).", "ωB97X-D3(BJ) relaxations of a neutral species, with its vibrations, and its single points in four functionals and with spin–orbit coupling, and its ions at that structure, its Hartree–Fock orbitals and its dipole in small fields, in PySCF, 4 runs (2 to 9 atoms): 21 to 1,168 s each on 4 vCPUs (AMD EPYC).", "CCSD(T) in a quadruple-zeta basis, in PySCF, 3 runs (3 atoms): 122 to 345 s each on 8 vCPUs (AMD EPYC).", "ωB97X-D3(BJ) relaxations of a cation, with its vibrations, and its single points in four functionals and with spin–orbit coupling, in PySCF, 4 runs (2 to 9 atoms): 26 to 805 s each on 4 vCPUs (AMD EPYC, Intel Xeon).", "ωB97X-D3(BJ) relaxations of an anion, with its vibrations, and its single points in four functionals and with spin–orbit coupling, in PySCF, 3 runs (3 to 9 atoms): 205 to 1,515 s each on 4 vCPUs (AMD EPYC).", "CCSD(T) in a quadruple-zeta basis, in PySCF, 5 runs (2 to 8 atoms): 7 to 119 s each on 4 vCPUs (AMD EPYC).", "ωB97X-D3(BJ) relaxations of an anion, in PySCF (2 atoms): 14 s on 4 vCPUs (AMD EPYC).", "a repeat of two charges' ωB97M-V single points, for the orbital between them, in PySCF (11 atoms): 273 s on 8 vCPUs (AMD EPYC)."]}